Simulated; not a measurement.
{"formula": "SrYF5", "space_group": "C2/c", "property": "point defect", "of": {"defect": "La on Sr's site"}, "method": {"name": "HSE06 supercell at one k-point, with the atoms held where r²SCAN left them after a search in PBEsol, and corrected for its size", "program": "VASP 6.6.1, with our DFT code for the band gap and the permittivities, and pydefect 0.10.1 for the correction"}, "notes": ["Charges from +1 to −1 were calculated, in a supercell of 56 atoms whose images lie 9.8 Å apart. There, at one mean-value k-point, away from Γ, VASP relaxed twelve defect structures with PBEsol, and then, with r²SCAN, the best at each charge that the defect held. A relaxation stops, often at its first step in the second functional, once it is predicted to gain under 4 meV more in the first or 8 meV in the second, and that gain is counted. One that runs out of steps may have up to 50 meV left. The size correction (after Kumagai and Oba) uses a static permittivity of 8 to 32 by axis.", "Where La has a partly filled d or f shell, its levels are less sure, since its structures and spins come from semilocal functionals, and a hybrid too can misplace such a shell.", "Each charge's spin was chosen at a k-point that splits degenerate levels, and in PBEsol unless another came close there, so a higher one may be the true one. Only the nearest neighbours are listed, so longer bonds may be left out.", "The remaining notes are on the crystal's structure and ground state.", "The gap of a halide in r²SCAN is typically 25 to 35% too narrow, by our tests."], "caution": "Some of these results are doubtful; see the notes after them.", "structure": {"cell": {"a": 4.289, "b": 15.66, "c": 5.673, "beta": 93.2}, "sites": [["Sr", "4e", 0, 0.1766, 0.25], ["Y", "4e", 0, 0.4239, 0.25], ["F", "4e", 0, 0.8757, 0.25], ["F", "8f", 0.0081, 0.3106, 0.0007], ["F", "8f", 0.2354, 0.4617, 0.6028]], "relaxed_in": "r²SCAN", "starting_structure": "a calculated one, made by putting other elements into a structure from the Materials Project or the Crystallography Open Database and relaxing it with the learned potential PET-OMat"}, "values": {"host_band_gap_eV": 9.48, "stable_charges": [1, 0, -1], "transition_levels": [{"charges": "+1/0", "above_valence_band_eV": 8.48, "below_conduction_band_eV": 1.0}, {"charges": "0/-1", "above_valence_band_eV": 8.88, "below_conduction_band_eV": 0.61}]}, "ground_state": {"method": "r²SCAN", "program": "our DFT code", "energy_above_hull_meV_per_atom": 16, "magnetic_order": "none"}, "notes_on_the_results": {"notes": ["VASP then ran HSE06 on three of the defect's structures and on the perfect cell, with the atoms held. Those are the states that were stable in r²SCAN or might become so, with any other spin that lay lowest in PBEsol but that neither of the two could hold, and the hybrid hasn't tested any other charge. The valence-band top is the perfect cell's highest level, moved by r²SCAN's step from its k-point to the true top, and the gap of 9.5 eV is HSE06's by our DFT code.", "As the Fermi level rises through the gap, the defect's charge goes from +1 to 0, then −1. (+1/0) lies 8.48 eV above the valence-band top and 1.00 eV below the conduction-band bottom. (0/−1) lies 8.88 eV above the valence-band top and 0.61 eV below the conduction-band bottom.", "Counting from the valence-band top, the study from r²SCAN's energies, in the same gap, has (+1/0) at 8.26 eV; (0/−1) at 8.72 eV.", "At a charge of +1, it has 10 F at 2.46 to 2.79 Å, where Sr had 10 F at 2.53 to 2.95 Å. At a charge of 0, with one unpaired electron and 90% of the atoms' spin on one La and one Y, it has 9 F at 2.50 to 2.78 Å, where Sr had 10 F at 2.53 to 2.95 Å (of which 1 F is now 3.18 Å away), and lies 0.3 Å off the site. At a charge of −1, with two unpaired electrons and 87% of the atoms' spin on one La and two Y, it has 9 F at 2.50 to 2.95 Å, where Sr had 10 F at 2.53 to 2.95 Å (of which 1 F is now 3.17 Å away).", "In the study in r²SCAN, the last electron at a charge of −1 is bound hardly more deeply, if at all, than one that traps itself in the perfect crystal, which gains 1.15 eV with its self-interaction avoided. So it may belong or pass to the host, and that charge may not be stable. HSE06 often makes so wide a gap too narrow, by a few tenths of an eV or, in the widest, by over 2 eV, so levels may lie further from one edge or both than is given, and one just inside the true gap may be missed."], "on_the_method": {"known_error": "Twenty donors' levels were 0.13 eV from measured ones on average, but the eight deeper than 0.1 eV were 0.3 off and the worst 1.2."}}, "run_times": {"this_property": ["Our DFT code, r²SCAN single point (14 atoms, 48 k-points): 7 s on 4 vCPUs (AMD EPYC).", "Our DFT code, HSE06 single point with band energies (14 atoms, 36 k-points, bands at 3 k-points): 39 s on 16 vCPUs (AMD EPYC).", "Our DFT code, r²SCAN single point with band energies (14 atoms, 108 k-points, bands at 4 k-points): 11 s on 4 vCPUs (AMD EPYC).", "Our DFT code, r²SCAN DFPT Γ-point phonons, permittivity and Born charges with their ground state (14 atoms, 48 k-points, further k-points of its own for the field's response): 29 s on 16 vCPUs (AMD EPYC).", "pydefect, finite-size charge corrections, 13 runs: 2 to 3 s each on 4 vCPUs, summing to 28 s.", "Its runs, timed or not, include those on the perfect crystal, and the semilocal search for the defect's structures."]}}